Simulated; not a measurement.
{"formula": "La5Ir3Ga2", "space_group": "I2_13", "property": "electric field gradients and quadrupole couplings", "method": {"name": "r²SCAN", "program": "dft", "known_error": "These runs use's own PAW data, which differ from the ground state's."}, "notes": ["The gradients are for atoms at rest. Vzz is the tensor's principal value of largest size. A coupling is the size of eQVzz/h, for the isotope's tabulated quadrupole moment Q (Stone, IAEA, INDC(NDS)-0833, 2021). A site's number counts its element's sites in the structure's order.", "Spin–orbit coupling is left out, which can move the gradients at and beside Ir. In our tests it moved some heavy elements' by next to nothing, and Bi's in Bi₂Se₃ by over half."], "caution": "Some of these results are doubtful; see the notes after them.", "values": {"sites": {"La1": {"Vzz_1e21_V_per_m2": -0.96, "asymmetry": 0.0, "isotope": "139La", "quadrupole_coupling_size_MHz": 4.76, "highest_NQR_line_MHz": 1.02}, "La2": {"Vzz_1e21_V_per_m2": -13.0, "asymmetry": 0.74, "isotope": "139La", "quadrupole_coupling_size_MHz": 64.7, "highest_NQR_line_MHz": 13.1}, "Ir": {"Vzz_1e21_V_per_m2": 40.8, "asymmetry": 0.64, "Vzz_axis": "at 89° to its shortest bond (to Ga)", "isotope": "191Ir", "quadrupole_coupling_size_MHz": 805, "highest_NQR_line_MHz": 430}, "Ga": {"Vzz_1e21_V_per_m2": 3.57, "asymmetry": 0.0, "isotope": "69Ga", "quadrupole_coupling_size_MHz": 14.7, "highest_NQR_line_MHz": 7.37}}}, "structure": {"cell": {"a": 9.977}, "sites": [["La", "8a", 0.111, 0.111, 0.111], ["La", "12b", 0.4387, 0, 0.25], ["Ir", "12b", 0.8727, 0, 0.25], ["Ga", "8a", 0.3025, 0.3025, 0.3025]], "relaxed_in": "r²SCAN", "starting_structure": "a guess, made by putting other elements into another crystal's structure, and relaxing or resizing it with learned potentials"}, "ground_state": {"method": "r²SCAN", "program": "dft", "energy_above_hull_meV_per_atom": 0, "magnetic_order": "none"}, "notes_on_the_results": {"notes": ["By Löwdin's projections in the DFT code, Ir's d orbitals hold 8.04 electrons, and dxy + dx²−y² − (dxz + dyz)/2 − dz² is −0.02, with z along the axis of Vzz. These counts move charge from anions to cations, so they compare only between sites with like neighbours, and to about 0.03 electron. A positive imbalance makes Vzz more positive, but uneven p orbitals, which aren't counted, often outweigh it.", "The gradient at Ir is less sure than the known error says.", "At La1, La2 and Ga, a coarser mesh of k-points may change the gradient by up to a quarter, or by 0.04 × 10²¹ V/m² where it is small."]}, "run_times": {"this_property": ["r²SCAN single point with electric field gradients (20 atoms, 8×8×8 k-mesh): 4.2 min on 4 vCPUs (Intel Xeon).", "r²SCAN single point with electric field gradients on a coarser k-mesh as a check (20 atoms, 6×6×6 k-mesh): 77 s on 4 vCPUs (Intel Xeon).", "r²SCAN single point (20 atoms, 6×6×6 k-mesh): 35 s on 16 vCPUs (Intel Xeon).", "Together these used 31 vCPU-minutes."]}}